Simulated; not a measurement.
{"formula": "KHgScCl6", "space_group": "P-31c", "property": "electric field gradients and quadrupole couplings", "method": {"name": "r²SCAN+rVV10", "program": "dft", "known_error": "These runs use's own PAW data, which differ from the ground state's."}, "notes": ["The gradients are for atoms at rest. Vzz is the tensor's principal value of largest size. A coupling is the size of eQVzz/h, for the isotope's tabulated quadrupole moment Q (Stone, IAEA, INDC(NDS)-0833, 2021).", "Spin–orbit coupling is left out, which can move the gradients at and beside Hg. In our tests it moved some heavy elements' by next to nothing, and Bi's in Bi₂Se₃ by over half.", "We haven't compared a gradient at Hg with measurement, so the known error doesn't cover it.", "The remaining notes are on the crystal's structure and ground state.", "The gap of a halide in r²SCAN+rVV10 is typically 25 to 35% too narrow, by our tests."], "values": {"sites": {"K": {"Vzz_1e21_V_per_m2": -0.26, "asymmetry": 0.0, "isotope": "39K", "quadrupole_coupling_size_MHz": 0.376, "highest_NQR_line_MHz": 0.188}, "Hg": {"Vzz_1e21_V_per_m2": 2.33, "asymmetry": 0.0, "Vzz_axis": "along c", "isotope": "201Hg", "quadrupole_coupling_size_MHz": 21.8, "highest_NQR_line_MHz": 10.9}, "Sc": {"Vzz_1e21_V_per_m2": -0.32, "asymmetry": 0.0, "isotope": "45Sc", "quadrupole_coupling_size_MHz": 1.7, "highest_NQR_line_MHz": 0.365}, "Cl": {"Vzz_1e21_V_per_m2": -7.04, "asymmetry": 0.67, "isotope": "35Cl", "quadrupole_coupling_size_MHz": 13.9, "highest_NQR_line_MHz": 7.45}}}, "structure": {"cell": {"a": 6.732, "c": 13.061}, "sites": [["K", "2b", 0, 0, 0], ["Hg", "2c", "1/3", "2/3", 0.25], ["Sc", "2d", "2/3", "1/3", 0.25], ["Cl", "12i", 0.02, 0.3815, 0.6376]], "relaxed_in": "r²SCAN+rVV10", "starting_structure": "a calculated one from the Alexandria database"}, "ground_state": {"method": "r²SCAN+rVV10", "program": "dft", "energy_above_hull_meV_per_atom": 26, "magnetic_order": "none"}, "run_times": {"this_property": ["r²SCAN+rVV10 single point with electric field gradients (18 atoms, 75 k-points): 35 s on 4 vCPUs (Intel Xeon)."]}}